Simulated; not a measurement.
{"material": "Cu(001) on IrO₂(101) (rutile structure)", "family": "metal films on metallic oxides", "design": {"metal": "Cu(001)", "substrate": "IrO2(101)"}, "interface": "Cu(001) on IrO₂(101) (rutile structure)", "metal_structure": "fcc", "model": "A clean film on a clean face, at 0 K. It is strained to a common cell with at least six of its atoms to a layer, and never to a smaller one or a multiple of that, even where the two lattices match, so it usually meets the face at many different sites. The work of adhesion is the work to part them, or twice the metal's surface energy if that is less. The contact angle follows from it by the Young–Dupré equation.", "method": "r²SCAN+rVV10 with PAW at 450 eV, in the DFT code. The learned potential PET-MAD searched for the face's reconstruction and the film's placing, and DFT relaxed the lowest that it found, with the ceramic's lower half held and the film's outer layers rigid. There is no dipole correction. Each material's crystal and surface energy, and an insulator's band edges, were calculated once beforehand, and aren't among this design's timed runs.", "check_against_measurements": {"summary": "No measurement of wetting was found for these crystals, so the values are unchecked. On insulating oxides and halides, the same method's changes were 0.73 J/m² off, against 0.84 for predicting none.", "properties": {}}, "known_limit": "There is no Hubbard U, and no spin unless the metal is a magnet, so the oxide's metal ions at the cut face may be poorly described.", "work_of_adhesion_J_per_m2": 2.41, "work_to_part_J_per_m2": 2.41, "work_to_part_before_sides_relax_J_per_m2": 3.01, "work_to_part_by_PET_MAD_J_per_m2": 1.99, "given_back_as_sides_relax_J_per_m2": {"film": 0.14, "ceramic": 0.46}, "contact_angle_degrees": 79, "metal_surface_energy_J_per_m2": 2.02, "ceramic_surface_energy_mean_of_both_faces_J_per_m2": 2.29, "first_layer_above_highest_ceramic_atom_angstrom": 1.53, "first_layer_to_nearest_ceramic_atom": {"Cu–O": {"least_angstrom": 1.86, "mean_angstrom": 2.14, "film_atoms": 12, "film_atoms_near_the_least": 9, "near_means_within_angstrom": 0.35}, "Cu–Ir": {"least_angstrom": 2.54, "mean_angstrom": 2.73, "film_atoms": 12, "film_atoms_near_the_least": 10, "near_means_within_angstrom": 0.35}}, "in_the_top_angstrom_of_a_cell_of_the_bare_face": "2 O and 2 Ir", "area_angstrom2": 73.5, "film_principal_strains": [0.0255, -0.0581], "angle_as_laid_between_film_shortest_in_plane_bond_and_face_shortest_repeat_degrees": 22.2, "k_mesh": [5, 2, 1], "crystals": ["IrO₂ is indexed in P42/mnm, with a = 4.473 Å, c = 3.159 Å, as DFT relaxed it. It started from the Crystallography Open Database's entry 2101854, which PET-MAD relaxed first."], "structure_relaxed_by_PET_MAD": {"cell_angstrom": [[-5.476, 0.0, 0.0], [0.0, -13.419, 0.0], [0.0, 0.0, 27.379]], "elements": ["O", "O", "O", "O", "O", "O", "Ir", "Ir", "Ir", "Ir", "Ir", "Ir", "O", "O", "O", "O", "O", "O", "O", "O", "O", "O", "O", "O", "Ir", "Ir", "Ir", "Ir", "Ir", "Ir", "O", "O", "O", "O", "O", "O", "O", "O", "O", "O", "O", "O", "Ir", "Ir", "Ir", "Ir", "Ir", "Ir", "O", "O", "O", "O", "O", "O", "O", "O", "O", "O", "O", "O", "Ir", "Ir", "Ir", "Ir", "Ir", "Ir", "O", "O", "O", "O", "O", "O", "Cu", "Cu", "Cu", "Cu", "Cu", "Cu", "Cu", "Cu", "Cu", "Cu", "Cu", "Cu", "Cu", "Cu", "Cu", "Cu", "Cu", "Cu", "Cu", "Cu", "Cu", "Cu", "Cu", "Cu", "Cu", "Cu", "Cu", "Cu", "Cu", "Cu", "Cu", "Cu", "Cu", "Cu", "Cu", "Cu", "Cu", "Cu", "Cu", "Cu", "Cu", "Cu", "Cu", "Cu", "Cu", "Cu", "Cu", "Cu"], "positions_angstrom": [[-4.79, -5.831, 5.5], [-4.79, -1.358, 5.5], [-4.79, -10.304, 5.5], [-2.052, -5.352, 5.5], [-2.052, -0.879, 5.5], [-2.052, -9.825, 5.5], [-3.577, -9.051, 6.265], [-3.577, -4.578, 6.265], [-3.577, -0.105, 6.265], [-0.839, -6.605, 6.265], [-0.839, -2.132, 6.265], [-0.839, -11.079, 6.265], [-2.476, -7.586, 7.021], [-2.476, -3.113, 7.021], [-2.476, -12.059, 7.021], [-5.214, -8.07, 7.021], [-5.214, -3.597, 7.021], [-5.214, -12.544, 7.021], [-1.123, -5.862, 8.056], [-1.123, -1.388, 8.056], [-1.123, -10.335, 8.056], [-3.861, -5.322, 8.056], [-3.861, -0.848, 8.056], [-3.861, -9.795, 8.056], [-5.468, -8.925, 8.81], [-5.468, -4.452, 8.81], [-5.468, -13.399, 8.81], [-2.73, -6.731, 8.81], [-2.73, -2.258, 8.81], [-2.73, -11.204, 8.81], [-4.339, -7.565, 9.618], [-4.339, -3.092, 9.618], [-4.339, -12.038, 9.618], [-1.601, -8.091, 9.618], [-1.601, -3.618, 9.618], [-1.601, -12.564, 9.618], [-2.944, -5.859, 10.615], [-2.937, -1.381, 10.614], [-2.938, -10.326, 10.606], [-0.202, -5.328, 10.617], [-0.198, -0.852, 10.616], [-0.203, -9.803, 10.607], [-1.808, -8.948, 11.413], [-1.811, -4.479, 11.416], [-1.808, 0.005, 11.414], [-4.558, -6.712, 11.424], [-4.544, -2.23, 11.421], [-4.538, -11.185, 11.4], [-0.693, -7.561, 12.168], [-0.676, -3.089, 12.18], [-0.676, -12.03, 12.169], [-3.418, -8.093, 12.178], [-3.435, -3.639, 12.166], [-3.409, -12.557, 12.163], [-4.786, -5.891, 13.25], [-4.751, -1.373, 13.237], [-4.737, -10.335, 13.179], [-2.045, -5.348, 13.21], [-2.022, -0.843, 13.21], [-2.007, -9.775, 13.228], [-3.665, -8.963, 14.011], [-3.644, -4.504, 14.024], [-3.614, -13.442, 14.064], [-0.947, -6.716, 14.056], [-0.901, -2.211, 14.019], [-0.849, -11.132, 14.015], [-2.606, -7.531, 14.856], [-2.484, -3.106, 14.721], [-2.38, -12.071, 14.86], [-5.326, -8.203, 14.791], [-5.246, -3.641, 14.822], [-5.221, -12.556, 14.841], [-6.752, -5.211, 16.254], [-4.514, -4.254, 16.522], [-7.768, -3.0, 16.57], [-5.76, -7.365, 16.489], [-8.914, -6.289, 16.147], [-7.357, -10.961, 16.415], [-5.174, -9.773, 16.141], [-8.202, -8.734, 16.427], [-6.614, -13.493, 15.992], [-4.24, -11.991, 16.449], [-5.444, -15.455, 16.427], [-8.812, -14.29, 16.464], [-8.402, -4.764, 18.24], [-6.164, -3.637, 18.292], [-3.905, -2.507, 18.317], [-7.504, -6.976, 18.216], [-5.207, -5.853, 18.264], [-8.954, -10.346, 18.193], [-6.6, -9.218, 18.211], [-4.299, -8.1, 18.258], [-8.018, -12.592, 18.232], [-5.756, -11.445, 18.25], [-7.082, -14.793, 18.249], [-4.879, -13.688, 18.234], [-6.853, -5.304, 20.098], [-4.571, -4.186, 20.098], [-7.766, -3.068, 20.098], [-5.94, -7.541, 20.098], [-9.135, -6.423, 20.098], [-7.31, -10.896, 20.098], [-5.028, -9.778, 20.098], [-8.222, -8.659, 20.098], [-6.397, -13.132, 20.098], [-4.115, -12.014, 20.098], [-5.484, -15.369, 20.098], [-8.679, -14.251, 20.098], [-8.45, -4.745, 21.879], [-6.169, -3.627, 21.879], [-3.887, -2.509, 21.879], [-7.538, -6.982, 21.879], [-5.256, -5.864, 21.879], [-8.907, -10.337, 21.879], [-6.625, -9.218, 21.879], [-4.343, -8.1, 21.879], [-7.994, -12.573, 21.879], [-5.712, -11.455, 21.879], [-7.081, -14.81, 21.879], [-4.8, -13.692, 21.879]]}, "structure_relaxed_by_DFT": {"cell_angstrom": [[-5.476, 0.0, 0.0], [0.0, -13.419, 0.0], [0.0, 0.0, 27.379]], "elements": ["O", "O", "O", "O", "O", "O", "Ir", "Ir", "Ir", "Ir", "Ir", "Ir", "O", "O", "O", "O", "O", "O", "O", "O", "O", "O", "O", "O", "Ir", "Ir", "Ir", "Ir", "Ir", "Ir", "O", "O", "O", "O", "O", "O", "O", "O", "O", "O", "O", "O", "Ir", "Ir", "Ir", "Ir", "Ir", "Ir", "O", "O", "O", "O", "O", "O", "O", "O", "O", "O", "O", "O", "Ir", "Ir", "Ir", "Ir", "Ir", "Ir", "O", "O", "O", "O", "O", "O", "Cu", "Cu", "Cu", "Cu", "Cu", "Cu", "Cu", "Cu", "Cu", "Cu", "Cu", "Cu", "Cu", "Cu", "Cu", "Cu", "Cu", "Cu", "Cu", "Cu", "Cu", "Cu", "Cu", "Cu", "Cu", "Cu", "Cu", "Cu", "Cu", "Cu", "Cu", "Cu", "Cu", "Cu", "Cu", "Cu", "Cu", "Cu", "Cu", "Cu", "Cu", "Cu", "Cu", "Cu", "Cu", "Cu", "Cu", "Cu"], "positions_angstrom": [[-4.79, -5.831, 5.5], [-4.79, -1.358, 5.5], [-4.79, -10.304, 5.5], [-2.052, -5.352, 5.5], [-2.052, -0.879, 5.5], [-2.052, -9.825, 5.5], [-3.577, -9.051, 6.265], [-3.577, -4.578, 6.265], [-3.577, -0.105, 6.265], [-0.839, -6.605, 6.265], [-0.839, -2.132, 6.265], [-0.839, -11.079, 6.265], [-2.476, -7.586, 7.021], [-2.476, -3.113, 7.021], [-2.476, -12.059, 7.021], [-5.214, -8.07, 7.021], [-5.214, -3.597, 7.021], [-5.214, -12.544, 7.021], [-1.123, -5.862, 8.056], [-1.123, -1.388, 8.056], [-1.123, -10.335, 8.056], [-3.861, -5.322, 8.056], [-3.861, -0.848, 8.056], [-3.861, -9.795, 8.056], [-5.468, -8.925, 8.81], [-5.468, -4.452, 8.81], [-5.468, -13.399, 8.81], [-2.73, -6.731, 8.81], [-2.73, -2.258, 8.81], [-2.73, -11.204, 8.81], [-4.339, -7.565, 9.618], [-4.339, -3.092, 9.618], [-4.339, -12.038, 9.618], [-1.601, -8.091, 9.618], [-1.601, -3.618, 9.618], [-1.601, -12.564, 9.618], [-2.942, -5.871, 10.61], [-2.93, -1.392, 10.61], [-2.934, -10.338, 10.6], [-0.199, -5.319, 10.609], [-0.191, -0.84, 10.611], [-0.198, -9.792, 10.604], [-1.815, -8.949, 11.402], [-1.814, -4.486, 11.405], [-1.81, 0.003, 11.405], [-4.567, -6.714, 11.412], [-4.544, -2.23, 11.411], [-4.541, -11.186, 11.394], [-0.718, -7.552, 12.149], [-0.693, -3.074, 12.156], [-0.684, -12.026, 12.15], [-3.443, -8.11, 12.155], [-3.448, -3.652, 12.143], [-3.422, -12.568, 12.15], [-4.793, -5.904, 13.23], [-4.748, -1.393, 13.224], [-4.744, -10.356, 13.174], [-2.041, -5.34, 13.198], [-2.019, -0.83, 13.205], [-2.021, -9.775, 13.201], [-3.662, -8.971, 13.986], [-3.648, -4.508, 13.989], [-3.617, -13.436, 14.04], [-0.941, -6.72, 14.044], [-0.912, -2.23, 13.985], [-0.873, -11.151, 13.986], [-2.611, -7.538, 14.822], [-2.496, -3.116, 14.678], [-2.422, -12.036, 14.809], [-5.318, -8.201, 14.762], [-5.237, -3.639, 14.779], [-5.244, -12.574, 14.801], [-6.732, -5.231, 16.232], [-4.509, -4.208, 16.489], [-7.716, -2.996, 16.513], [-5.766, -7.402, 16.476], [-8.93, -6.285, 16.148], [-7.384, -10.92, 16.365], [-5.157, -9.781, 16.14], [-8.203, -8.691, 16.412], [-6.484, -13.306, 16.244], [-4.2, -11.991, 16.39], [-5.413, -15.396, 16.378], [-8.725, -14.27, 16.408], [-8.384, -4.754, 18.176], [-6.147, -3.62, 18.237], [-3.877, -2.498, 18.251], [-7.489, -6.967, 18.168], [-5.19, -5.843, 18.195], [-8.96, -10.336, 18.14], [-6.59, -9.222, 18.159], [-4.28, -8.084, 18.22], [-8.008, -12.577, 18.186], [-5.753, -11.458, 18.162], [-7.051, -14.783, 18.203], [-4.82, -13.682, 18.187], [-6.835, -5.298, 20.028], [-4.553, -4.18, 20.028], [-7.748, -3.062, 20.028], [-5.922, -7.535, 20.028], [-9.117, -6.417, 20.028], [-7.291, -10.89, 20.028], [-5.01, -9.772, 20.028], [-8.204, -8.653, 20.028], [-6.379, -13.126, 20.028], [-4.097, -12.008, 20.028], [-5.466, -15.363, 20.028], [-8.66, -14.245, 20.028], [-8.432, -4.739, 21.808], [-6.151, -3.621, 21.808], [-3.869, -2.503, 21.808], [-7.52, -6.976, 21.808], [-5.238, -5.858, 21.808], [-8.889, -10.331, 21.808], [-6.607, -9.212, 21.808], [-4.325, -8.094, 21.808], [-7.976, -12.567, 21.808], [-5.694, -11.449, 21.808], [-7.063, -14.804, 21.808], [-4.782, -13.686, 21.808]]}, "run_times": ["search of a film's placings with PET-MAD (120 atoms): 84 s on 16 vCPUs (Intel Xeon).", "r²SCAN+rVV10 relaxation of a slab, 5 runs (48 to 120 atoms): 30 to 490 s each on 16 vCPUs (AMD EPYC, Intel Xeon)."]}